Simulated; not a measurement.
{"material": "amorphous Zr₀.₆Hf₀.₄O₂ on Ge", "family": "amorphous insulators on silicon, germanium and other cubic channels", "design": {"channel": "Ge", "host": "Zr", "guest": "Hf", "share": 0.4, "nitrogen": 0}, "what": "band alignment of amorphous Zr₀.₆Hf₀.₄O₂ and Ge(001), as the mean of 10 stacks", "method": "A stack is periodic, with two abrupt interfaces on Ge(001), and has no native oxide, interlayer, hydrogen or fixed charge. The insulator has just enough extra anions to take the electrons of the faces' cut bonds. The insulator was melted and quenched between the faces by the learned potential PET-MAD, with every mass set to 25 u, under restraints that keep the channel whole, its back bonds free of anions, the anions apart and the film unpolarised. Then r²SCAN relaxed it for up to about eight steps at one k-point, with the channel's inner planes held, and lined up the two sides by the potentials at their atoms. The insulator's edges are medians over 6 cells of the glass alone, which PET-MAD quenched and r²SCAN relaxed. They are from PBE0 with 1/ε∞ of exact exchange, in one snapshot of PET-MAD's zero-point and 300 K vibrations. The channel's edges are HSE06's at r²SCAN's lattice, with the valence edge raised as spin–orbit coupling raises r²SCAN's. The code is our DFT code, but for the channel's lattice and spin–orbit shift and the glass's ε∞, which are VASP's. The optical permittivity is from r²SCAN in VASP.", "check_against_measurements": {"summary": "This method failed its check, against internal photoemission from one group on 12 channels and photoemission from seven groups on silicon. Between channels, a change in the insulator's conduction edge over the channel's valence edge was 0.68 eV off (root mean square), where 0.5 was allowed and predicting no change gives 0.70. A change of insulator was 0.69 eV off for electrons, against 0.64, and 0.87 for holes, against 0.92. Without silica, both were about twice as far off as predicting no change. Against internal photoemission, the conduction edges of insulators other than silica lay 0.5 eV too low on silicon, on average, and 0.5 eV too high on germanium. Barriers for holes were 0.7 eV too high on average, and Al₂O₃'s and HfO₂'s on silicon 0.9 to 2.3 eV too high. Nine of the alloy channels weren't compared, SiGe among them. The channel's gap, which the barrier for electrons subtracts, is unchecked, as are the density, the permittivity and the bonds.", "properties": {}}, "caveats": ["The potential feels no long-range field, and it sets where the ions near the interface end up, and so the interface's dipole. Melting eight pairs again in r²SCAN moved their mean barriers by up to 0.7 eV, and the standard errors leave that out.", "A stack has a gap if r²SCAN gives it over 0.3 eV at its one k-point. The others are averaged in, and the mean is unsound if they are the majority.", "By our own rule, a cell is partly crystallised if its cations' strongest Bragg peak is over half a perfect crystal's. Glassy ones have 0.15 to 0.4 of it, and some lie between.", "The hybrid's gaps of these glasses can miss those of real films by about 2 eV either way. Silica's is 9.9 eV against a measured 8.9 (Afanas'ev and Stesmans, 2000)."], "percent_of_stacks_with_a_gap": 100.0, "channel_gap_ev": 0.618, "values": {"electron_barrier_ev": 2.233, "hole_barrier_ev": 2.783, "insulator_gap_ev": 5.633, "density_g_cm3": 6.857, "optical_permittivity": 4.459}, "standard_errors_of_sampling": {"electron_barrier_ev": 0.072, "hole_barrier_ev": 0.07, "insulator_gap_ev": 0.063, "density_g_cm3": 0.102, "optical_permittivity": 0.059}, "standard_deviation_between_stacks_ev": 0.16, "with_the_glass_edges_from": {"r2scan": {"electron_barrier_ev": 1.715, "hole_barrier_ev": 1.92}, "hse06": {"electron_barrier_ev": 2.092, "hole_barrier_ev": 2.628}, "dielectric_dependent_pbe0_at_rest": {"electron_barrier_ev": 2.371, "hole_barrier_ev": 2.849}}, "partly_crystallised_but_counted_with_the_rest": {"stacks": "0 of 10", "cells_of_the_glass": "0 of 6"}, "definitions": "The barrier for holes is the channel's valence edge less the insulator's, and that for electrons is the insulator's conduction edge less the channel's. By our own rule, the glass's valence edge passes over one filled level for every 20 anions, which in oxides usually puts it 0.2 to 0.7 eV under the highest, and with nitrogen can put it further. Its conduction edge passes over up to as many empty levels that are spread over fewer than ten atoms.", "run_times": ["r²SCAN and HSE06 on the channel's crystal in our DFT code (8 atoms): 44 s on 16 vCPUs (Intel Xeon).", "melt, quench and vibrations of the glass with PET-MAD, 6 runs (99 atoms): 1,718 to 1,877 s each on 4 vCPUs (AMD EPYC).", "r²SCAN relaxation of the glass in our DFT code, 6 runs (99 atoms): 141 to 843 s each on 16 vCPUs (AMD EPYC, Intel Xeon).", "levels of the glass in our DFT code, once with HSE06 and twice with dielectric-dependent PBE0, 6 runs (99 atoms): 269 to 452 s each on 16 vCPUs (AMD EPYC).", "melt and quench of the insulator on the channel with PET-MAD, 10 runs (224 atoms): 1,155 to 3,379 s each on 16 vCPUs (AMD EPYC).", "r²SCAN relaxation of the stack in our DFT code, 10 runs (224 atoms): 191 to 580 s each on 16 vCPUs (AMD EPYC, Intel Xeon)."]}